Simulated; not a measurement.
{"formula": "NiIrZnGa", "space_group": "F-43m", "property": "plasma frequency and Fermi velocity", "method": {"name": "r²SCAN", "program": "The DFT code and BoltzTraP2 26.3.1", "known_error": "In our tests on 28 metals, its plasma frequencies missed the measured ones by 13% in the median and were mostly too high, most of all in the magnets Fe and FeSn, at 1.7 and 2.6 times the measured."}, "notes": ["BoltzTraP2 interpolated the bands from 145 irreducible k-points. The sums over the Fermi surface are at 300 K, without spin–orbit coupling. The plasma frequency is Drude's, unscreened. All electrons are taken to have one mean free path λ, which isn't calculated. Correlations that make electrons heavier are left out.", "These are the figures of the magnetic order that is given, and can change much with that order."], "caution": "The crystal's structure or ground state is in some doubt; see the notes after the results.", "values": {"plasma_frequency_eV": 5.93, "rms_fermi_velocity_1e5_m_per_s": 6.23, "resistivity_times_mean_free_path_1e-16_ohm_m2": 10.4, "spin_polarisation_of_current_percent": 13}, "structure": {"cell": {"a": 5.903}, "sites": [["Ni", "4a", 0, 0, 0], ["Ir", "4b", 0.5, 0.5, 0.5], ["Zn", "4c", 0.25, 0.25, 0.25], ["Ga", "4d", 0.75, 0.75, 0.75]], "relaxed_in": "r²SCAN", "starting_structure": "a calculated one from the Alexandria database"}, "ground_state": {"method": "r²SCAN", "program": "dft", "energy_above_hull_meV_per_atom": 10, "magnetic_order": "ferromagnetic", "kind_of_order_is_decided_in_this_method": false}, "notes_on_the_results": {"notes": ["The mean plasma frequency is 4.46 eV for the majority spin and 3.91 eV for the minority spin, which add in squares. In these sums the two spins have 0.24 and 0.20 states per eV and atom, with root-mean-square velocities of 6.33 and 6.09 × 10⁵ m/s. With one relaxation time, the current's spin polarisation is 13%, in favour of the majority spin.", "The remaining notes are on the crystal's structure and ground state.", "The magnetic order is undecided, since the lowest states are too close to rank with confidence. DFT often gives a metal weak moments that the real one lacks, so this one's may not be real."]}, "run_times": {"this_property": ["r²SCAN single point with band energies, 3 runs (4 atoms, 16×16×16 k-mesh, spin-polarised): from 26 s (bands at 56 k-points) to 40 s (bands at 320 k-points) on 4 vCPUs (AMD EPYC), summing to 94 s.", "BoltzTraP2, band interpolation and Boltzmann transport, 2 runs (4 atoms, 8 bands): 16 s (56 irreducible k-points) and 17 s (145 irreducible k-points) on 4 vCPUs (AMD EPYC).", "Together these used 8.5 vCPU-minutes."]}}